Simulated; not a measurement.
{"formula": "Ba2AuInO4", "space_group": "P4/mmm", "property": "spin–orbit splittings at the band edges", "method": {"name": "r²SCAN with spin–orbit coupling", "program": "dft", "known_error": "In our tests on 11 semiconductors with no atom heavier than tellurium, r²SCAN's split-off energies were typically 5% under the measured ones (in Carrier and Wei, arXiv:cond-mat/0403409), while its gaps are usually too narrow, and its spin splittings have had only one test against measurement (Sakano et al., arXiv:1205.3005)."}, "notes": ["The bands, and so the gap, were made self-consistent with spin–orbit coupling, with no atom moved.", "The crystal has an inversion, which with time reversal keeps every level twofold, so no band's spins are split.", "The remaining notes are on the crystal's structure and ground state.", "The gap of an oxide of Zn, Cd, In or tetravalent Sn in r²SCAN is often half the real one."], "values": {"r²SCAN_gap_without_the_coupling_eV": 2.06, "r²SCAN_gap_with_the_coupling_eV": 2.07, "valence_top_at": "M", "conduction_bottom_at": "X", "valence_spin_splitting_meV": 0, "valence_spin_splitting_coefficient_α_eV_Å": 0, "conduction_spin_splitting_meV": 0, "conduction_spin_splitting_coefficient_α_eV_Å": 0}, "structure": {"cell": {"a": 4.158, "c": 8.535}, "sites": [["Ba", "2g", 0, 0, 0.2753], ["Au", "1c", 0.5, 0.5, 0], ["In", "1d", 0.5, 0.5, 0.5], ["O", "2e", 0, 0.5, 0.5], ["O", "2h", 0.5, 0.5, 0.2343]], "relaxed_in": "r²SCAN", "starting_structure": "a calculated one, made by putting other elements into a structure from the Materials Project or the Crystallography Open Database and relaxing it with the learned potential PET-OMat"}, "ground_state": {"method": "r²SCAN", "program": "dft", "energy_above_hull_meV_per_atom": 0, "magnetic_order": "none"}, "notes_on_the_results": {"notes": ["Without the coupling, the valence edge at M has three levels within 135 meV. With it, the second pair of levels there lies 15 meV lower than the first, and the third 186 meV lower. The closest fit to one threefold level has a split-off energy of 158 meV. That doesn't count as a value, since the fit misses one of the levels by 49 meV.", "Without the coupling, the conduction edge isn't a threefold level that lies clear of the other bands, so it gets no split-off energy."]}, "run_times": {"this_property": ["r²SCAN+SOC single point with band energies (8 atoms, 64 k-points, with a search for the band edges over many further k-points): 10 s on 16 vCPUs (AMD EPYC)."]}}